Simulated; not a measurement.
{"what": "Modifying a surface, as before an etch: O replaced by S, on bare α-Al₂O₃(1-102)", "coverage": "1 exchange in the cell, which is 0.8 per nm², or 1/5 for each (1×1) cell of the unreconstructed face", "series": "The coverage changes, through 1, 2, 5, 8, 10 and 15 in the cell.", "method": "Plane-wave PAW DFT in our DFT code, with a smooth cutoff centred on 570 eV, a Γ-centred 2×2 mesh, a dipole correction, and Gaussian smearing of 0.02 eV, extrapolated to zero. Slabs and gases were relaxed in r²SCAN+rVV10. RPBE, rev-vdW-DF2 and HSE06 are single points on the r²SCAN+rVV10 structures and lattice, and of those only rev-vdW-DF2 has dispersion. The cell keeps the untreated lattice, so a modified layer can be strained. Energies have no zero-point, thermal or spin–orbit terms, and none is a barrier. Each slab's energy had a search for lower electronic states, spin-polarised ones included (a lighter one in HSE06). Each gas is the lowest of a few shapes, in each functional's own lowest spin, which needn't be the measured ground state.", "starting_surface": "Al₆₀O₉₀, over 121.7 Å². The slab was cut from the bulk crystal, with 3 layers of five planes, of which the lowest is held. Its back is bare and relaxed.", "search": "Basin hopping with short anneals, on the learned potentials PET-MAD-XS and PET-MAD-S (1.6), which have no spin, tried 6,064 structures, with the added atoms on the surface, in its bonds and beneath it. The surface's own atoms could move, but none was added or lost beyond the exchange, which fixes only the net composition. A structure didn't count if a molecule had come off, if two like added atoms had bonded, if one lay among the held atoms, or if it stood over 6 Å above the starting top. DFT calculated 1 of them and relaxed 1, with PET-MAD-S choosing the optimiser's steps. The lowest in this cell needn't be the real surface's form, nor one that it can reach.", "known_errors": "This surface's values haven't been checked against measurements. On elemental metals, r²SCAN+rVV10 overbound 14 measured adatoms by a mean 12% of their bonds (0.41 eV), and RPBE erred by 5%. Against nine measured enthalpies of reactions among main-group gases, the bare electronic energies were off by a mean 2% (0.16 eV) in r²SCAN+rVV10, 8% in RPBE, 5% in rev-vdW-DF2 and 2% in HSE06. Against four of tungsten's fluorides, which also lack spin–orbit coupling, r²SCAN+rVV10 overbound by a mean 7% (0.9 eV). Removal energies haven't been checked against measurements, and aren't etch rates. They can jump by several eV between coverages, with how well the hole heals. Of about 1,600 whose remaining atoms another calculation also reached, a fifth were over 10% lower with the rest in its lowest known form. RPBE's removal energies can be far below the others'. In one test each on Si, TiN and HfO₂, relaxing the slabs in RPBE at its own volume raised them by 1, 5 and 19% (up to 0.65 eV), which closed under a fifth of that difference. A second search, twice as hard and from another seed, ended over 0.05 eV a cell above or below the first in 3 of 78 plain overlayers, and in 33 of 76 rebuilt layers. Those 33 differed by a median 3% of the mean reaction energy (0.04 eV), and four by over 10%. On the same structures and one k-point, VASP differed from our DFT code by a mean 0.7% in both 173 reaction energies (0.01 eV) and 100 removal energies (0.03 eV).", "lowest_structure_in_r²SCAN+rVV10": "The added atoms lie on the surface, and break none of its back bonds.", "reaction_energies_eV (negative is downhill)": [{"reaction": "O(surface) + H₂S(g) → S(surface) + H₂O(g)", "mean_from_the_starting_surface": {"r²SCAN+rVV10": 0.63, "RPBE": 0.61, "rev-vdW-DF2": 0.61, "HSE06": 0.56}, "methods_on_its_sign": "they agree"}, {"reaction": "O(surface) + 1/2 S₂(g) → S(surface) + 1/2 O₂(g)", "mean_from_the_starting_surface": {"r²SCAN+rVV10": 2.3, "RPBE": 2.21, "rev-vdW-DF2": 2.27, "HSE06": 2.24}, "methods_on_its_sign": "they agree"}], "the_modified_layer": {"about": "All in r²SCAN+rVV10, as means over each group. For the surface's own atoms, two numbers are the values before and after the modification. Bonds are judged by distance. A back bond joins two of the starting surface's atoms, other than H and terminal groups, and counts as broken once it's 25% longer or another atom has gone into it. ICOHP (more negative for a stronger covalent bond, and not a bond energy) and the bond order ICOBI come from our DFT code's own, still provisional projection, and compare only between bonds of the same elements. Bader's charges are left out where their basins are in doubt. Löwdin's depend on the projection, and show only trends.", "added_atoms": [{"atoms": "1 S, bonded to 2 Al", "height_over_those_Å": 1.21, "Bader_charge_e": -1.55, "Löwdin_charge_e": -0.41, "S–Al": {"length_Å": 2.257, "ICOHP_eV": -5.97, "ICOBI": 0.77}}], "lowest_and_highest_added_atom_over_the_starting_top_Å": [0.88, 0.88], "mean_distance_to_the_nearest_like_added_atom_Å": {"S": 10.8}, "the_surface's_atoms": [{"atoms": "2 Al, bonded to 1 S of the added atoms", "rise_Å": 0.07, "Bader_charge_e": [2.58, 2.53], "change_of_Löwdin_charge_e": -0.18, "back_bonds_an_atom": {"before": 5.0, "kept": 4.0, "lost_in_the_exchange": 1.0}, "kept_back_bonds": {"to": "O", "length_Å": [1.887, 1.894], "ICOHP_eV": [-4.73, -4.58], "ICOBI": [0.433, 0.422]}}], "broken_back_bonds_in_the_cell": 0}, "levels_eV": {"about": "The edges are the highest filled and lowest empty levels on the mesh, from the vacuum over the top face. The whole slab's are often states of its untreated back, so the upper half's take only levels with a third or more of their weight above about the starting slab's middle, and can jump by 1 eV or more as a level crosses that share. They are a thin slab's, which may be surface states, and aren't the bulk's ionisation energy or electron affinity.", "edges": {"r²SCAN+rVV10": {"before": {"whole_slab": [-6.56, -1.76], "upper_half": [-6.56, -1.76]}, "after": {"whole_slab": [-5.92, -2.12], "upper_half": [-5.92, -1.94]}}, "HSE06": {"before": {"whole_slab": [-7.35, -1.57], "upper_half": [-7.35, -1.57]}, "after": {"whole_slab": [-6.41, -1.93], "upper_half": [-6.41, -1.75]}}}, "rise_of_the_vacuum_level_over_the_held_atoms'_potential": {"r²SCAN+rVV10": 0.4, "RPBE": 0.38, "rev-vdW-DF2": 0.36, "HSE06": 0.4}}, "other_structures": {"others_that_r²SCAN+rVV10_relaxed_to_within_0.01_to_0.2_eV_a_cell": 0}, "structure": {"about": "Relaxed in r²SCAN+rVV10, in Cartesian Å, and without its 80 deepest atoms.", "cell": [[10.798, 0.0, 0.0], [0.674, 11.272, 0.0], [0.0, 0.0, 28.0]], "added": ["S 11.11 9.25 11.87"], "others": ["O 6.60 8.83 10.99", "O 4.64 6.99 10.99", "O 4.17 4.33 10.99", "O 6.39 0.22 10.99", "O 2.22 2.48 10.99", "O 8.80 4.72 10.98", "O 8.35 2.06 10.98", "O 2.46 11.13 10.97", "O 10.77 6.51 10.97", "Al 0.71 11.12 10.67", "Al 1.37 7.66 10.66", "Al 7.95 10.00 10.61", "Al 4.88 8.76 10.60", "Al 2.45 4.24 10.59", "Al 5.52 5.50 10.59", "Al 6.63 1.99 10.58", "Al 9.04 6.49 10.58", "Al 9.69 3.24 10.58", "Al 3.11 1.01 10.57", "O 2.22 6.04 10.08", "O 2.96 8.55 10.08", "O 10.58 1.56 10.07", "O 7.15 6.29 10.07", "O 4.73 1.79 10.06", "O 6.39 3.79 10.06", "O 0.54 4.03 10.06", "O 4.65 10.55 10.06", "O 8.82 8.28 10.04", "O 9.56 10.79 10.02", "Al 2.85 10.25 9.33", "Al 0.40 5.72 9.31", "Al 3.70 6.89 9.31", "Al 4.61 3.49 9.30", "Al 7.03 8.00 9.30", "Al 1.28 2.39 9.30", "Al 5.46 0.11 9.30", "Al 7.87 4.62 9.30", "Al 8.77 1.23 9.30", "Al 10.27 9.15 9.27", "O 1.00 10.35 8.95", "O 0.62 7.73 8.92", "O 5.21 8.13 8.86", "O 7.23 9.95 8.86", "O 4.80 5.45 8.86", "O 2.79 3.63 8.85", "O 6.97 1.37 8.85", "O 8.98 3.19 8.85", "O 2.37 0.95 8.85", "O 9.39 5.87 8.85", "O 1.09 5.49 7.59", "O 3.51 9.99 7.59", "O 3.09 7.31 7.59", "O 9.47 0.96 7.58", "O 0.67 2.80 7.58", "O 4.85 0.54 7.58", "O 5.27 3.22 7.57", "O 7.28 5.05 7.57", "O 7.70 7.73 7.57", "O 9.71 9.56 7.56", "Al 1.28 7.41 7.22", "Al 11.22 10.78 7.22", "Al 4.59 8.53 7.19", "Al 3.04 0.64 7.19", "Al 2.17 4.03 7.19", "Al 5.47 5.15 7.19", "Al 9.66 2.90 7.19", "Al 6.35 1.77 7.18", "Al 8.78 6.27 7.18", "Al 7.89 9.66 7.18"]}, "beyond_DFT": {"method": "The RPA is exact exchange and the random-phase approximation's correlation on PBEsol's orbitals, in our DFT code, as single points without spin on the r²SCAN+rVV10 structures, and rSE adds renormalised single excitations. The slabs have one shifted k-point, or 2×2 where that needed a large correction, and 10 Å or more of vacuum, and the response a cutoff of 200 eV, with our DFT code's own corrections for the mesh and that cutoff. A 2×2 mesh moved three such energies by at most 2%, and six with large corrections by 1 to 22% (about 0.02 eV at most). 400 eV moved three on Si(100) by about 1%. These values haven't been checked against measurements.", "k_mesh": "1×1", "reaction": "O(surface) + H₂S(g) → S(surface) + H₂O(g)", "mean_from_the_starting_surface_eV": {"RPA": 0.68, "RPA+rSE": 0.75}}, "run_times": ["r²SCAN+rVV10 relaxation of the starting surface in our DFT code, with other functionals' single points (150 atoms): 1,498 s on 16 vCPUs (Intel Xeon).", "r²SCAN+rVV10 relaxations of a gas in our DFT code, with other functionals' single points, 4 runs (2 to 3 atoms): 143 to 800 s each on 8 vCPUs (AMD EPYC).", "relaxations with the treatment undone, on the learned potential PET-MAD-S (1.6): 178 s on 16 vCPUs (Intel Xeon 6975P-C).", "HSE06 single points in our DFT code, from r²SCAN+rVV10's states (150 atoms): 586 s on 32 vCPUs (Intel Xeon).", "basin hopping on the learned potentials PET-MAD-XS and PET-MAD-S (1.6), 2 runs (150 atoms): 2,044 to 2,818 s each on 16 vCPUs (AMD EPYC, Intel Xeon).", "r²SCAN+rVV10 relaxations of a coverage's candidates in our DFT code, with other functionals' single points (150 atoms): 630 s on 16 vCPUs (Intel Xeon 6975P-C).", "HSE06 single points in our DFT code, from r²SCAN+rVV10's states (150 atoms): 37 s on one H100.", "the RPA on PBEsol's orbitals, in our DFT code, 4 runs (3 to 150 atoms): 13 to 45 s each on one H100."]}